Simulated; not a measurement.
{"formula": "Mg2SeS", "space_group": "R-3m", "property": "point defect", "of": {"defect": "Se on S's site"}, "method": {"name": "r²SCAN supercell at one k-point, searched from several starting structures in PBEsol, corrected for its size, and set against HSE06's band edges", "program": "VASP 6.6.1, with our DFT code for the band edges and the permittivity, and pydefect 0.10.1 for the correction"}, "notes": ["Charges from +2 to −2 were calculated, in a supercell of 48 atoms whose images lie 10.0 Å apart. There, at one mean-value k-point, away from Γ, VASP relaxed 16 defect structures with PBEsol, and then, with r²SCAN, the best at each charge that the defect held. A relaxation stops, often at its first step in the second functional, once it is predicted to gain under 4 meV more in the first or 8 meV in the second, and that gain is counted. One that runs out of steps may have up to 50 meV left. The size correction (after Kumagai and Oba) uses a static permittivity of 15.9 to 16.1 by axis.", "Aligned by the mean electrostatic potential, HSE06's valence-band top lies 0.35 eV below r²SCAN's, and its conduction-band bottom 0.08 eV below r²SCAN's, whose gap is 2.62 eV with the supercell's settings. Unless it is said below, a deep level stays put while those edges move, so its depth changes by that edge's shift.", "An electron that might trap itself beside it wasn't sought. Only the nearest neighbours are listed, so longer bonds may be left out. HSE06 often makes so wide a gap too narrow, by a few tenths of an eV or, in the widest, by over 2 eV, so levels may lie further from one edge or both than is given, and one just inside the true gap may be missed. The edges' error also passes into the formation energies of charged states, and of those with a shallow or localised carrier.", "The remaining notes are on the crystal's structure and ground state.", "The gap in r²SCAN is typically 20 to 30% too narrow, by our tests."], "caution": "Some of these results are doubtful; see the notes after them.", "values": {"host_band_gap_eV": 2.89, "stable_charges": [0], "transition_levels": [], "formation_energy_with_fermi_level_at_valence_band_top_eV": {"0": -0.08}, "formation_energy_with_fermi_level_in_mid_gap_eV": -0.08, "growth_for_these_energies": {"favours_the_defect": "most", "chemical_potentials_from_elements_at_0_K_eV": {"Se": 0.0, "S": -0.41}, "in_equilibrium_with": ["the phases into which the crystal would decompose, in its place", "solid MgS from the Materials Project", "solid MgSe from the Materials Project"]}}, "structure": {"cell": {"a": 3.775, "c": 18.497}, "sites": [["Mg", "6c", 0, 0, 0.2469], ["Se", "3a", 0, 0, 0], ["S", "3b", 0, 0, 0.5]], "relaxed_in": "r²SCAN", "starting_structure": "a calculated one from the Alexandria database"}, "ground_state": {"method": "r²SCAN", "program": "our DFT code", "energy_above_hull_meV_per_atom": 19, "magnetic_order": "none"}, "notes_on_the_results": {"notes": ["The defect is neutral at every Fermi level, with no level in the gap.", "At a charge of 0, it has 6 Mg at 2.70 Å, where S had 6 Mg at 2.64 Å.", "These energies put the crystal 19 meV per atom above its competing phases of other formulas, which is within the functional's error, so it is taken as level with them, which narrows the chemical potentials' range or fixes them.", "With the Fermi level at the valence-band top, the formation energy is 1.38 eV at a charge of +2. By these runs that charge is never stable, and in a larger cell the defect may not keep it.", "When neutral it costs about nothing, so it mixes freely with the host."], "on_the_method": {"known_error": "This sort of defect wasn't checked systematically, but donors' levels deeper than 0.1 eV were 0.4 eV from measured ones on average, and anion vacancies' 0.6 eV; formation energies were 0.5 eV off for Schottky and Frenkel pairs, nearly all in halides, and a like calculation of neutral oxygen vacancies was 0.8 eV off."}}, "run_times": {"this_property": ["Our DFT code, r²SCAN single point (4 atoms, 108 k-points): 4 s on 4 vCPUs (Intel Xeon).", "Our DFT code, HSE06 single point (4 atoms, 108 k-points): 10 s on 16 vCPUs (Intel Xeon).", "Our DFT code, r²SCAN single point with band energies (4 atoms, 256 k-points, bands at 4 k-points): 6 s on 4 vCPUs (Intel Xeon).", "Our DFT code, r²SCAN DFPT Γ-point phonons, permittivity and Born charges with their ground state (4 atoms, 108 k-points, further k-points of its own for the field's response): 18 s on 4 vCPUs (AMD EPYC).", "pydefect, finite-size charge corrections, 15 runs: 2 to 3 s each on 4 vCPUs (AMD EPYC), summing to 40 s.", "Its runs, timed or not, include those on the perfect crystal, and any on an element, but not those behind its hull of competing phases."]}}